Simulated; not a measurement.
{"formula": "Ba4P2Se", "space_group": "I4_1/amd", "property": "large polarons", "method": {"name": "r²SCAN+rVV10, by Fröhlich's model and Feynman's solution of it, from the band masses, the Born charges and the vibrations at Γ, with the response to a field in r²SCAN", "program": "dft", "known_error": "In our tests on six simple semiconductors and halides, the electrons' coupling lay within 20% of the value that follows from measurements in five (listed by Devreese, arXiv:cond-mat/0004497) and was half of it in CuCl (whose measured phonon we took from memory), and holes, edges of d or f bands and compounds of Pb, Bi or Po weren't tested."}, "notes": ["Spin–orbit coupling is left out. Where an edge is made of the levels of Se, other than s levels, it can change that carrier's mass severalfold, and the other values change with the mass.", "Masses are in electron masses, at the polar phonons' energy from each band edge, and α is the Fröhlich coupling. The model leaves out short-range forces, which can trap a carrier whatever its α."], "caution": "Some of these results are doubtful; see the notes after them.", "values": {"electron_frohlich_coupling": null, "electron_polaron_binding_meV": null, "electron_polaron_mass_m_e": null, "hole_frohlich_coupling": null, "hole_polaron_binding_meV": null, "hole_polaron_mass_m_e": null, "mean_longitudinal_polar_phonon_meV": null}, "structure": {"origin_choice": 2, "cell": {"a": 10.159, "c": 10.471}, "sites": [["Ba", "16h", 0, 0.0616, 0.7106], ["P", "8c", 0, 0, 0], ["Se", "4b", 0, 0.25, 0.375]], "relaxed_in": "r²SCAN+rVV10", "starting_structure": "a calculated one from the Alexandria database"}, "ground_state": {"method": "r²SCAN+rVV10", "program": "dft", "energy_above_hull_meV_per_atom": 86, "magnetic_order": "none"}, "notes_on_the_results": {"notes": ["A vibration at Γ is imaginary, at 50i cm⁻¹, so the crystal would distort. That vibration's kinetic energy is 64% Ba and 36% P.", "ε∞ is 6.25. What follows is for the undistorted crystal, and leaves out any vibration that stays imaginary with the long wave's own field. By the others, 1/ε∞ − 1/ε₀, as a mean over directions, is 0.131. The longitudinal polar modes that screen most lie between 3 and 33 meV. One mean stands for them only roughly. Of all this, only ε∞ counts as a value.", "Electrons, at Γ: the conductivity mass is 0.35, and α uses ⟨√m⟩² = 0.36. Summed over the polar modes, α is 2.97, and with a mean phonon of 12 meV the length √(ħ/2mω) is 29.6 Å. The polaron is bound by 37.7 meV, and its mass is 0.66. None of these numbers for the electrons counts as a value, since the crystal would distort.", "Holes, at Γ: the conductivity mass is 1.4, and α uses ⟨√m⟩² = 1.4. Summed over the polar modes, α is 5.95, and with a mean phonon of 12 meV the length √(ħ/2mω) is 14.9 Å. The polaron is bound by 80.9 meV, and its mass is 9.9. The polaron's binding and mass are unsure, since so strongly coupled a carrier may well trap itself and hop, which a large polaron's model doesn't describe. None of these numbers for the holes counts as a value, since the crystal would distort.", "With so narrow a calculated gap, ε∞ and a light band's mass can be far off, and the polarons' values with them.", "The remaining notes are on the crystal's structure and ground state.", "At its size, the gap in r²SCAN+rVV10 is typically 20 to 40% too narrow, by our tests, and can be under half the real one."]}, "run_times": {"this_property": ["r²SCAN+rVV10 finite-difference Γ-point phonons with their ground state (14 atoms, 45 k-points): 1.8 min on 16 vCPUs (Intel Xeon).", "r²SCAN DFPT permittivity and Born charges with their ground state (14 atoms, 45 k-points, further k-points of its own for the field's response): 52 s on 16 vCPUs (Intel Xeon).", "r²SCAN+rVV10 single point with band energies (14 atoms, 3×3×3 k-mesh, bands at 49 k-points): 28 s on 16 vCPUs (Intel Xeon).", "Together these used 50 vCPU-minutes."]}}